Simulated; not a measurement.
{"formula": "ScTiRhIr", "space_group": "F-43m", "property": "relaxed structure and formation energy", "method": {"name": "r²SCAN", "program": "dft", "known_error": "On alloys and other crystals with few anions or none in our tests, it missed measured formation enthalpies by 0.05 eV per atom and volumes by 1.5% on average. Its competing phases and elements may have used any of our builds. Put on one zero, their energies agreed within 0.13 meV per atom in nine of ten, but about one magnetic run in fifty ended in another state."}, "notes": ["A learned potential took the relaxation's first steps, and DFT finished it. No distortion of lower symmetry was looked for, except any that an order of spins or orbitals brings, so the crystal may be unstable against one.", "The values with spin–orbit coupling rest on a further run, with no atom moved. All the others leave it out.", "The hull is built from a list of measured and predicted phases of these elements, in the same method. Most of those were relaxed by a learned potential and then loosely by DFT, which in a few left the potential's cell as it was.", "In our tests the cohesive energies of 22 transition metals missed by 0.4 eV per atom on average, and a compound carries its elements' errors in proportion.", "The states at the Fermi level are averaged over about 0.1 eV.", "The formation energy is relative to hcp Sc (ferromagnetic in r²SCAN, unlike the real metal; the moments lower that metal by about 40 meV per Sc atom), ω-Ti (lower in r²SCAN than its usual form), fcc Rh and fcc Ir.", "Our list of phases has no other structure of this formula, so none was compared."], "caution": "Some of these results are doubtful; see the notes after them.", "values": {"formation_energy_eV_per_atom": -0.956, "energy_above_hull_meV_per_atom": 60, "cohesive_energy_eV_per_atom": 6.28, "band_gap_eV": 0.0, "states_at_fermi_level_per_eV_per_atom": 0.77, "unenhanced_sommerfeld_coefficient_mJ_per_K2_per_mol_of_atoms": 1.81, "density_g_per_cm3": 10.28, "volume_Å3_per_atom": 15.66, "magnetic_order": "none", "formation_energy_with_spin_orbit_eV_per_atom": -0.949, "band_gap_with_spin_orbit_eV": 0.0, "states_at_fermi_level_with_spin_orbit_per_eV_per_atom": 0.8, "dimensions_of_bonding": 3, "is_polar": false, "nearest_neighbours_Å": {"Sc–Ir": 2.73, "Sc–Rh": 2.73, "Ti–Rh": 2.73}, "neighbours": {"Sc": "4 Rh at 2.73 Å, 4 Ir at 2.73 Å and 6 Ti at 3.15 Å", "Ti": "4 Rh at 2.73 Å, 4 Ir at 2.73 Å and 6 Sc at 3.15 Å", "Rh": "4 Sc at 2.73 Å, 4 Ti at 2.73 Å and 6 Ir at 3.15 Å", "Ir": "4 Sc at 2.73 Å, 4 Ti at 2.73 Å and 6 Rh at 3.15 Å"}, "lowest_mixture_of_other_formulas": [{"formula": "TiIr", "space_group": "Cmmm", "share_of_atoms": 0.5, "formation_energy_eV_per_atom": -0.957, "structure_is_from": "OQMD"}, {"formula": "ScRh", "space_group": "Pm-3m", "share_of_atoms": 0.5, "formation_energy_eV_per_atom": -1.075, "structure_is_from": "the Materials Project"}], "energy_above_that_mixture_meV_per_atom": 60}, "structure": {"cell": {"a": 6.304}, "sites": [["Sc", "4a", 0, 0, 0], ["Ti", "4b", 0.5, 0.5, 0.5], ["Rh", "4c", 0.25, 0.25, 0.25], ["Ir", "4d", 0.75, 0.75, 0.75]], "relaxed_in": "r²SCAN", "before_relaxation": {"source": "a calculated one from the Alexandria database", "space_group": "F-43m", "cell": {"a": 6.339}, "sites": [["Sc", "4a", 0, 0, 0], ["Ti", "4b", 0.5, 0.5, 0.5], ["Rh", "4c", 0.25, 0.25, 0.25], ["Ir", "4d", 0.75, 0.75, 0.75]]}}, "notes_on_the_results": {"notes": ["In a separate calculation of its elastic constants at 0 K, a strain lowered the structure's energy, so it came out mechanically unstable. These values are for it undistorted.", "No lower state came from starting with parallel or opposed spins."]}, "run_times": {"relaxation_and_ground_state": ["The learned potential PET-MAD, first guess at the structure, which DFT may not use (4 atoms): 11 s on 4 vCPUs (AMD EPYC).", "r²SCAN single point, 14 runs: from 4 s (4 atoms, 8×8×8 k-mesh, light settings) to 27 s (8 atoms, 256 k-points, spin-polarised, light settings) on 4 vCPUs (Intel Xeon), summing to 2.3 min.", "r²SCAN relaxation, 2 runs (4 atoms): 10 s (9×9×9 k-mesh, 5 steps) and 16 s (15×15×15 k-mesh, 4 steps) on 4 vCPUs (Intel Xeon).", "r²SCAN single point with band energies (4 atoms, 9×9×9 k-mesh, bands at 132 k-points): 11 s on 4 vCPUs (Intel Xeon).", "r²SCAN single point with density of states (4 atoms, 13×13×13 k-mesh): 11 s on 4 vCPUs (Intel Xeon).", "r²SCAN+SOC single point with density of states (4 atoms, 13×13×13 k-mesh): 15 s on 16 vCPUs (Intel Xeon).", "Together these used 17 vCPU-minutes."]}}